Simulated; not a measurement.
{"material": "amorphous Nb₂O₅ on monolayer WS₂", "family": "amorphous insulators on monolayer channels", "design": {"channel": "WS2", "host": "Nb", "guest": null, "share": 0.4, "nitrogen": 0}, "what": "one periodic stack of amorphous Nb₂O₅ and monolayer WS₂, with two interfaces", "formula": "Nb32W12H8O84S24", "method": "A stack is periodic, with one perfect trigonal prismatic sheet of 12 formula units between the two faces of a film of the insulator. The film was melted and quenched alone by the learned potential PET-MAD, with every mass set to 25 u, and four hydrogens on each face, which extra anions balance (two H₂O in an oxide). Restraints kept it within 21 Å, the anions apart, and each hydrogen on an anion near its face. That potential, with D3's dispersion, laid the sheet on the film and set the stack's height. Then r²SCAN+rVV10 relaxed its atoms for up to about eight steps at Γ, and r²SCAN at one other k-point lined up the sheet and the film's middle by the potentials at their atoms. The insulator's edges are medians over 6 cells of the glass alone, which PET-MAD quenched and r²SCAN relaxed. They are from PBE0 with 1/ε∞ of exact exchange, in one snapshot of PET-MAD's zero-point and 300 K vibrations. The sheet is cut from the 2H crystal, as r²SCAN+rVV10 relaxes that. Its edges are the free sheet's in HSE06, each moved as spin–orbit coupling moves r²SCAN's. The code is our DFT code, but for the crystal, the spin–orbit shifts and the glass's ε∞, which are VASP's.", "check_against_measurements": {"summary": "This method failed its check, against 20 barriers for holes by photoemission on MoS₂ and WS₂ of one or more layers. A change of insulator was 1.31 eV off (root mean square), where 0.5 was allowed and predicting no change gives 1.28. The values were 1.0 eV off, and the worst, one each of TiO₂ and ZnO, 2.5 eV. Three changes of channel on silica were 0.95 eV off, against 0.57. Six conduction edges by internal photoemission were from 0.4 eV too low to 1.4 eV too high. These figures are from before hydrogen was tethered to the anions in the melt. The channel's gap, which the barrier for electrons subtracts, is unchecked, as are the density, the permittivity and the bonds.", "properties": {}}, "caveats": ["The barriers rest on the dipoles of the film's faces, which the potential and the assumed amount of hydrogen set, and the standard errors leave that out. The potential feels no long-range field, and nothing keeps a film unpolarised. So a stack's barriers are for the film's middle, between faces whose own can differ by 2 eV. An insulator that is grown on a sheet may meet it quite differently, and its screening of the sheet's gap isn't included.", "A stack has a gap if r²SCAN gives it over 0.3 eV at its one k-point. The others are averaged in, and the mean is unsound if they are the majority.", "By our own rule, a cell is partly crystallised if its cations' strongest Bragg peak is over half a perfect crystal's. Glassy ones have 0.15 to 0.4 of it, and some lie between.", "The hybrid's gaps of these glasses can miss those of real films by about 2 eV either way. Silica's is 9.9 eV against a measured 8.9 (Afanas'ev and Stesmans, 2000).", "The quick quench leaves defects in some films, such as molecules of water, or silicon with under four anions."], "this_stack": {"electron_barrier_ev": -0.341, "hole_barrier_ev": 3.519, "r2scan_gap_at_one_k_point_ev": 1.156}, "mean_of_all_stacks": {"electron_barrier_ev": -0.037, "hole_barrier_ev": 3.216, "percent_with_a_gap": 100.0}, "partly_crystallised": false, "strongest_bragg_peak_of_the_cations": 0.213, "closest_pair_across_without_hydrogen": {"atoms": "S–O", "angstrom": 2.9}, "hydrogens_on_no_anion": 0, "oxygens_with_two_or_more_hydrogens": 2, "quench_ps": 13.8, "structure_from_learned_potential": {"lattice_angstrom": [[10.97, 0.0, 0.0], [-5.485, 9.5, 0.0], [0.0, 0.0, 27.676]], "sites_fractional": [["W", 0.1675, 0.6572, 0.0556], ["S", 0.8338, 0.3234, 0.9989], ["S", 0.8346, 0.3237, 0.1108], ["W", 0.3338, 0.9901, 0.0555], ["S", 0.0009, 0.6574, 0.9991], ["S", 0.0006, 0.6571, 0.1121], ["W", 0.1671, 0.1564, 0.0556], ["S", 0.8341, 0.8229, 0.999], ["S", 0.8335, 0.823, 0.1121], ["W", 0.3342, 0.4902, 0.0553], ["S", 0.0008, 0.156, 0.9988], ["S", 0.0005, 0.1571, 0.1119], ["W", 0.5008, 0.8235, 0.0557], ["S", 0.1682, 0.4908, 0.9989], ["S", 0.1675, 0.49, 0.1116], ["W", 0.5004, 0.323, 0.055], ["S", 0.1674, 0.9903, 0.999], ["S", 0.1678, 0.9908, 0.1122], ["W", 0.6677, 0.6567, 0.0554], ["S", 0.3338, 0.3235, 0.999], ["S", 0.3347, 0.324, 0.1117], ["W", 0.8341, 0.9899, 0.0555], ["S", 0.5011, 0.6571, 0.9993], ["S", 0.501, 0.6563, 0.1119], ["W", 0.667, 0.1559, 0.0553], ["S", 0.3343, 0.8235, 0.9992], ["S", 0.3341, 0.824, 0.1121], ["W", 0.8351, 0.4908, 0.0555], ["S", 0.5007, 0.1567, 0.9988], ["S", 0.5014, 0.1578, 0.1116], ["W", 0.001, 0.8239, 0.0557], ["S", 0.6692, 0.4903, 0.9995], ["S", 0.6668, 0.489, 0.1113], ["W", 0.0013, 0.3232, 0.0551], ["S", 0.6673, 0.9894, 0.9991], ["S", 0.6677, 0.9909, 0.1119], ["O", 0.6637, 0.0834, 0.4986], ["O", 0.4437, 0.9642, 0.4327], ["O", 0.9799, 0.0168, 0.758], ["O", 0.3196, 0.6339, 0.4331], ["O", 0.8719, 0.1189, 0.4362], ["Nb", 0.0211, 0.1868, 0.7105], ["Nb", 0.6661, 0.9347, 0.707], ["O", 0.5874, 0.5679, 0.7669], ["Nb", 0.0216, 0.9705, 0.2837], ["Nb", 0.7829, 0.8654, 0.554], ["O", 0.7795, 0.2354, 0.3114], ["O", 0.2976, 0.424, 0.3761], ["O", 0.8095, 0.5627, 0.5974], ["O", 0.7332, 0.7455, 0.6078], ["Nb", 0.4155, 0.0983, 0.3921], ["O", 0.3273, 0.8324, 0.6851], ["O", 0.2411, 0.0818, 0.5368], ["Nb", 0.7531, 0.1327, 0.561], ["O", 0.3596, 0.4777, 0.6885], ["O", 0.4299, 0.329, 0.7325], ["O", 0.0797, 0.3614, 0.4484], ["O", 0.9171, 0.4505, 0.3815], ["O", 0.9306, 0.7812, 0.7913], ["O", 0.0601, 0.3356, 0.6669], ["O", 0.2249, 0.1283, 0.8488], ["O", 0.4776, 0.7566, 0.3431], ["Nb", 0.3561, 0.3046, 0.6615], ["O", 0.2785, 0.3465, 0.6095], ["O", 0.5668, 0.3921, 0.6554], ["Nb", 0.0231, 0.925, 0.401], ["O", 0.6818, 0.9509, 0.5875], ["Nb", 0.3773, 0.2564, 0.505], ["O", 0.5235, 0.2657, 0.3555], ["Nb", 0.3033, 0.6532, 0.6898], ["O", 0.0717, 0.7644, 0.595], ["O", 0.7736, 0.3255, 0.5463], ["O", 0.3657, 0.8832, 0.5924], ["O", 0.8831, 0.0623, 0.5271], ["Nb", 0.6851, 0.3688, 0.5929], ["O", 0.9783, 0.9275, 0.5963], ["O", 0.7465, 0.2706, 0.216], ["O", 0.4356, 0.4676, 0.4982], ["Nb", 0.0463, 0.1907, 0.4788], ["O", 0.6967, 0.9114, 0.7725], ["O", 0.1859, 0.6478, 0.3632], ["Nb", 0.0614, 0.9058, 0.7466], ["O", 0.8216, 0.8284, 0.403], ["O", 0.0042, 0.8244, 0.3325], ["O", 0.5313, 0.4945, 0.9159], ["O", 0.9165, 0.0759, 0.2687], ["O", 0.9075, 0.8037, 0.5177], ["Nb", 0.383, 0.8004, 0.3876], ["O", 0.9735, 0.6122, 0.2891], ["O", 0.914, 0.0023, 0.8552], ["O", 0.2413, 0.9901, 0.7723], ["O", 0.3704, 0.9421, 0.349], ["O", 0.2554, 0.5938, 0.6241], ["O", 0.7836, 0.5531, 0.3516], ["O", 0.3807, 0.4338, 0.83], ["O", 0.923, 0.2406, 0.5943], ["Nb", 0.8847, 0.1362, 0.3271], ["O", 0.7224, 0.5698, 0.2157], ["Nb", 0.1634, 0.4537, 0.3898], ["O", 0.8198, 0.3748, 0.6516], ["O", 0.0957, 0.5701, 0.7075], ["O", 0.1685, 0.1619, 0.6855], ["O", 0.6423, 0.7591, 0.5092], ["Nb", 0.088, 0.8884, 0.5422], ["Nb", 0.8097, 0.6331, 0.2783], ["O", 0.3311, 0.6094, 0.7565], ["Nb", 0.3497, 0.4471, 0.7616], ["O", 0.1808, 0.7968, 0.5124], ["O", 0.7806, 0.4405, 0.743], ["Nb", 0.9158, 0.4078, 0.7074], ["O", 0.2352, 0.2446, 0.463], ["O", 0.0354, 0.0086, 0.461], ["Nb", 0.4417, 0.0079, 0.6444], ["O", 0.0383, 0.7608, 0.4144], ["Nb", 0.4767, 0.6349, 0.4719], ["O", 0.85, 0.0263, 0.681], ["Nb", 0.7249, 0.349, 0.3476], ["Nb", 0.0019, 0.6399, 0.3586], ["Nb", 0.8209, 0.8738, 0.8132], ["O", 0.5728, 0.8422, 0.4278], ["O", 0.2327, 0.0557, 0.3932], ["Nb", 0.1166, 0.3824, 0.5939], ["Nb", 0.6807, 0.05, 0.4335], ["O", 0.6866, 0.7266, 0.8524], ["O", 0.6934, 0.41, 0.2812], ["O", 0.7272, 0.9847, 0.3589], ["O", 0.7743, 0.6492, 0.688], ["O", 0.6617, 0.4232, 0.8394], ["O", 0.162, 0.3063, 0.7607], ["O", 0.1249, 0.2911, 0.5377], ["O", 0.559, 0.611, 0.413], ["O", 0.8936, 0.2486, 0.7407], ["O", 0.7029, 0.7126, 0.3107], ["O", 0.3717, 0.6879, 0.5242], ["O", 0.0908, 0.5138, 0.557], ["O", 0.5272, 0.7664, 0.6848], ["O", 0.6668, 0.1907, 0.3997], ["O", 0.0052, 0.0498, 0.3508], ["O", 0.4591, 0.206, 0.4592], ["O", 0.1892, 0.0651, 0.2621], ["Nb", 0.6525, 0.7622, 0.3692], ["O", 0.0354, 0.311, 0.3445], ["Nb", 0.5683, 0.5246, 0.8552], ["O", 0.3635, 0.1181, 0.6497], ["O", 0.9172, 0.8094, 0.2433], ["Nb", 0.6462, 0.4864, 0.7201], ["O", 0.0368, 0.8324, 0.6856], ["O", 0.6068, 0.1451, 0.6056], ["O", 0.5866, 0.0458, 0.6955], ["O", 0.5207, 0.3287, 0.5582], ["Nb", 0.2424, 0.7074, 0.5577], ["Nb", 0.8989, 0.7425, 0.6302], ["H", 0.8274, 0.3348, 0.1972], ["H", 0.7832, 0.2504, 0.2449], ["H", 0.7569, 0.6489, 0.194], ["H", 0.6915, 0.3587, 0.2514], ["H", 0.2549, 0.0497, 0.8016], ["H", 0.2664, 0.2293, 0.8453], ["H", 0.68, 0.363, 0.8597], ["H", 0.1258, 0.0941, 0.855]]}, "structure_after_r2scan": {"lattice_angstrom": [[10.97, 0.0, 0.0], [-5.485, 9.5, 0.0], [0.0, 0.0, 27.676]], "sites_fractional": [["W", 0.202, 0.6476, 0.0566], ["S", 0.8689, 0.3142, 0.9997], ["S", 0.8693, 0.3146, 0.1124], ["W", 0.3681, 0.9808, 0.0564], ["S", 0.0358, 0.6483, 0.9997], ["S", 0.0353, 0.6478, 0.1133], ["W", 0.2018, 0.1475, 0.0567], ["S", 0.8685, 0.8143, 0.9999], ["S", 0.8681, 0.8139, 0.1134], ["W", 0.3688, 0.481, 0.0565], ["S", 0.0352, 0.1471, 0.9998], ["S", 0.0353, 0.1475, 0.1134], ["W", 0.5352, 0.8146, 0.0569], ["S", 0.2023, 0.4811, 0.9997], ["S", 0.2021, 0.4808, 0.1132], ["W", 0.535, 0.3141, 0.056], ["S", 0.2014, 0.9809, 0.9998], ["S", 0.2018, 0.9809, 0.1134], ["W", 0.7018, 0.6473, 0.0564], ["S", 0.3676, 0.3138, 0.9997], ["S", 0.3691, 0.3143, 0.1131], ["W", 0.8683, 0.9809, 0.0567], ["S", 0.5353, 0.6489, 0.0002], ["S", 0.5354, 0.6474, 0.1134], ["W", 0.7013, 0.1472, 0.0563], ["S", 0.3687, 0.8142, 0.9999], ["S", 0.3681, 0.8145, 0.1134], ["W", 0.8693, 0.4816, 0.0563], ["S", 0.5346, 0.1471, 0.9995], ["S", 0.5346, 0.1476, 0.1128], ["W", 0.0351, 0.8143, 0.0566], ["S", 0.7031, 0.4812, 0.9998], ["S", 0.7019, 0.4798, 0.1127], ["W", 0.036, 0.3141, 0.0564], ["S", 0.7016, 0.9805, 0.9999], ["S", 0.702, 0.9817, 0.1134], ["O", 0.6556, 0.0876, 0.4989], ["O", 0.4308, 0.9684, 0.4337], ["O", 0.9795, 0.044, 0.7606], ["O", 0.3002, 0.6373, 0.4338], ["O", 0.8637, 0.1109, 0.4375], ["Nb", 0.0106, 0.2017, 0.7177], ["Nb", 0.6645, 0.9386, 0.7066], ["O", 0.586, 0.5781, 0.7626], ["Nb", 0.0059, 0.9671, 0.2846], ["Nb", 0.7702, 0.8727, 0.5542], ["O", 0.7642, 0.2276, 0.3113], ["O", 0.2781, 0.4353, 0.3749], ["O", 0.7881, 0.5694, 0.5944], ["O", 0.7353, 0.7713, 0.612], ["Nb", 0.403, 0.1022, 0.393], ["O", 0.3256, 0.8351, 0.6841], ["O", 0.2308, 0.0899, 0.5351], ["Nb", 0.7441, 0.1414, 0.562], ["O", 0.3563, 0.4807, 0.689], ["O", 0.4207, 0.3323, 0.734], ["O", 0.0629, 0.3623, 0.4499], ["O", 0.907, 0.45, 0.3793], ["O", 0.9505, 0.8154, 0.7791], ["O", 0.0564, 0.3384, 0.6678], ["O", 0.2272, 0.1299, 0.8424], ["O", 0.4629, 0.7582, 0.3451], ["Nb", 0.3429, 0.2972, 0.6657], ["O", 0.2588, 0.3326, 0.6139], ["O", 0.5534, 0.3864, 0.6553], ["Nb", 0.0081, 0.9246, 0.4037], ["O", 0.6666, 0.9589, 0.5881], ["Nb", 0.3659, 0.2634, 0.5047], ["O", 0.5162, 0.2685, 0.3566], ["Nb", 0.3085, 0.6581, 0.6882], ["O", 0.058, 0.7668, 0.5888], ["O", 0.7639, 0.3309, 0.5465], ["O", 0.3509, 0.8854, 0.592], ["O", 0.8728, 0.0679, 0.5284], ["Nb", 0.6727, 0.3759, 0.5925], ["O", 0.9785, 0.9403, 0.5898], ["O", 0.7076, 0.249, 0.2162], ["O", 0.4138, 0.4711, 0.4995], ["Nb", 0.0386, 0.1965, 0.4804], ["O", 0.6968, 0.9134, 0.7711], ["O", 0.1688, 0.6534, 0.3641], ["Nb", 0.0808, 0.9548, 0.7353], ["O", 0.8074, 0.8317, 0.405], ["O", 0.0148, 0.8401, 0.3358], ["O", 0.5528, 0.4937, 0.9154], ["O", 0.9004, 0.0715, 0.2699], ["O", 0.8717, 0.791, 0.5185], ["Nb", 0.3679, 0.8046, 0.3888], ["O", 0.9574, 0.6213, 0.2894], ["O", 0.9242, 0.0004, 0.8551], ["O", 0.2513, 0.0047, 0.7642], ["O", 0.3583, 0.9468, 0.3495], ["O", 0.2515, 0.5921, 0.6239], ["O", 0.7687, 0.5534, 0.3513], ["O", 0.3892, 0.4467, 0.8301], ["O", 0.9151, 0.2471, 0.5952], ["Nb", 0.8703, 0.1318, 0.3284], ["O", 0.6723, 0.5585, 0.2201], ["Nb", 0.1413, 0.4586, 0.3903], ["O", 0.8192, 0.3923, 0.6496], ["O", 0.0949, 0.5759, 0.7058], ["O", 0.1575, 0.1489, 0.6935], ["O", 0.6184, 0.7634, 0.5121], ["Nb", 0.0669, 0.8986, 0.533], ["Nb", 0.7788, 0.6231, 0.2781], ["O", 0.3337, 0.6215, 0.756], ["Nb", 0.3525, 0.4607, 0.7634], ["O", 0.1655, 0.8062, 0.5087], ["O", 0.7798, 0.4512, 0.7421], ["Nb", 0.9135, 0.4229, 0.7057], ["O", 0.2192, 0.2445, 0.4604], ["O", 0.03, 0.9975, 0.4689], ["Nb", 0.4356, 0.0092, 0.6441], ["O", 0.0119, 0.7563, 0.4164], ["Nb", 0.4562, 0.6407, 0.4744], ["O", 0.8476, 0.0362, 0.6818], ["Nb", 0.7174, 0.3456, 0.3476], ["Nb", 0.9847, 0.6454, 0.357], ["Nb", 0.8323, 0.8805, 0.8104], ["O", 0.5546, 0.8422, 0.4297], ["O", 0.2198, 0.0568, 0.396], ["Nb", 0.1096, 0.3867, 0.5962], ["Nb", 0.672, 0.0497, 0.4345], ["O", 0.7079, 0.7222, 0.8482], ["O", 0.6942, 0.4039, 0.2806], ["O", 0.7118, 0.9821, 0.3614], ["O", 0.7717, 0.6479, 0.6838], ["O", 0.6531, 0.4102, 0.8331], ["O", 0.1594, 0.3253, 0.7624], ["O", 0.1219, 0.3017, 0.538], ["O", 0.5393, 0.6118, 0.4152], ["O", 0.8823, 0.2587, 0.741], ["O", 0.6849, 0.7098, 0.3132], ["O", 0.3455, 0.6911, 0.5233], ["O", 0.076, 0.5184, 0.5608], ["O", 0.5248, 0.7698, 0.6821], ["O", 0.6609, 0.1907, 0.4003], ["O", 0.9894, 0.0467, 0.3524], ["O", 0.4494, 0.2155, 0.4588], ["O", 0.1708, 0.0637, 0.2617], ["Nb", 0.6352, 0.7609, 0.3715], ["O", 0.0169, 0.3057, 0.3473], ["Nb", 0.5794, 0.5245, 0.8547], ["O", 0.3524, 0.1143, 0.6524], ["O", 0.8954, 0.7994, 0.2469], ["Nb", 0.6435, 0.4929, 0.7176], ["O", 0.0322, 0.8472, 0.6794], ["O", 0.5992, 0.1546, 0.6064], ["O", 0.5807, 0.047, 0.6948], ["O", 0.5083, 0.3328, 0.557], ["Nb", 0.2175, 0.7148, 0.5571], ["Nb", 0.8979, 0.7528, 0.6262], ["H", 0.7735, 0.2916, 0.1898], ["H", 0.7571, 0.2285, 0.241], ["H", 0.6984, 0.629, 0.1951], ["H", 0.687, 0.3464, 0.2508], ["H", 0.262, 0.0575, 0.7953], ["H", 0.2701, 0.2315, 0.8434], ["H", 0.672, 0.3485, 0.8523], ["H", 0.1295, 0.0933, 0.8521]]}, "definitions": "The barrier for holes is the channel's valence edge less the insulator's, and that for electrons is the insulator's conduction edge less the channel's. By our own rule, the glass's valence edge passes over one filled level for every 20 anions, which in oxides usually puts it 0.2 to 0.7 eV under the highest, and with nitrogen can put it further. Its conduction edge passes over up to as many empty levels that are spread over fewer than ten atoms.", "run_times": ["r²SCAN and HSE06 on the channel in our DFT code, 2 runs (3 to 12 atoms): 22 to 28 s each on 16 vCPUs (AMD EPYC, Intel Xeon).", "melt, quench and vibrations of the glass with PET-MAD, 6 runs (98 atoms): 1,696 to 1,790 s each on 4 vCPUs (Intel Xeon).", "r²SCAN relaxation of the glass in our DFT code, 6 runs (98 atoms): 217 to 749 s each on 16 vCPUs (AMD EPYC, Intel Xeon).", "levels of the glass in our DFT code, once with HSE06 and twice with dielectric-dependent PBE0, 6 runs (98 atoms): 242 to 459 s each on 16 vCPUs (AMD EPYC).", "melt and quench of the film with PET-MAD, 16 runs (124 atoms): 790 to 2,065 s each on 4 vCPUs (AMD EPYC, Intel Xeon).", "relaxation of the sheet on the film with PET-MAD and D3, 16 runs (160 atoms): 249 to 810 s each on 4 vCPUs (AMD EPYC, Intel Xeon).", "r²SCAN+rVV10 relaxation of the stack in our DFT code, 16 runs (160 atoms): 60 to 149 s each on 16 vCPUs (AMD EPYC, Intel Xeon)."]}